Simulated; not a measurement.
{"formula": "Y8Sc", "space_group": "I4/mmm", "property": "orbital make-up of the electronic states", "method": {"name": "r²SCAN, with Löwdin's projections of the states", "program": "our DFT code", "known_error": "In our tests on 61 crystals, our DFT code and VASP agreed within 0.05 eV on a centre and 1 point on a share nine times in ten, but another choice of orbitals often changes a share by 10 to 60% of itself, and typically moves a centre by 0.1 eV, or by 0.3 for an early metal's d and 0.7 for a metal's p."}, "notes": ["Our DFT code projects the states on free atoms' orbitals, made orthogonal by Löwdin's method, and our own script averages over energy, so counts and shares are approximate."], "caution": "The crystal's structure or ground state is in some doubt; see the notes after the results.", "values": {"filled_shells": null, "shares_at_the_fermi_level_percent": null}, "structure": {"cell": {"a": 10.783, "c": 5.071}, "sites": [["Y", "8h", 0.3381, 0.3381, 0], ["Y", "8i", 0.3329, 0, 0], ["Sc", "2a", 0, 0, 0]], "relaxed_in": "r²SCAN", "starting_structure": "a calculated one from the Alexandria database"}, "ground_state": {"method": "r²SCAN", "program": "our DFT code", "energy_above_hull_meV_per_atom": 76, "magnetic_order": "antiferromagnetic"}, "notes_on_the_results": {"notes": ["A run for this analysis departs from the ground state's: the energy differs by over 25 meV per atom and a moment differs by 0.40 μB. So one of the two isn't converged, or they are in different states. For that reason its figures, which follow, don't count as the crystal's values. Filled states per atom, of the shells that this analysis covers, with their centre, and in brackets their mean energies around the 10% and the 90% mark: Y 4d, 2.1 electrons at −0.84 eV (−1.94 to −0.13); Sc 3d, 1.6 electrons at −0.63 eV (−1.68 to −0.10). Energies are from the Fermi level, and states are counted down to −17 eV. A shell may have gaps between its marks, and a little weight in a distant band can pull either one far out. The d shells of Y and Sc are wide enough to take in part of their neighbours' states, so their counts can be too high.", "A run for this analysis departs from the ground state's: the energy differs by over 25 meV per atom and a moment differs by 0.40 μB. So one of the two isn't converged, or they are in different states. For that reason its figures, which follow, don't count as the crystal's values. States at the Fermi level, per eV and per atom of each element: Y 4d 0.913 and Sc 3d 0.934. So the states there are 77% Y 4d, 10% Sc 3d and 13% in other orbitals. The d shells of Y and Sc are wide enough to take in part of their neighbours' states, so their shares can be too high. All the states, of both spins, per eV and atom: 1.056 at the Fermi level. Below it they average 1.824 over 0.3 eV and 1.226 over 1.5 eV, and above it 1.744 and 1.594. Averaged over about 0.1 eV, the curve that gives those means has 1.764 at its own Fermi level, so the figures at the Fermi level depend much on how the states are smeared and sampled. Within 1.5 eV of the Fermi level, and averaged over about 0.1 eV, that density is highest (1.86) at −0.25 eV. It is lowest (0.84) at −1.00 eV.", "The remaining notes are on the crystal's structure and ground state.", "DFT often gives a metal weak moments that the real one lacks, so this one's may not be real.", "In its magnetic order, a distortion shifts atoms by up to 0.03 Å, which is averaged out in the structure that is given."]}, "run_times": {"this_property": ["Our DFT code, r²SCAN single point with density of states, 4 runs (18 atoms, 567-point k-mesh for the density of states, spin-polarised): from 7.3 min (100 k-points) to 23 min (294 k-points) on 16 vCPUs (AMD EPYC), summing to 56 min."]}}